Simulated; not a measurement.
{"formula": "Ca2TiRuO6", "space_group": "P2_1/c", "property": "band gap", "method": {"name": "HSE06, without phonons or spin–orbit coupling", "program": "dft", "known_error": "In our one test on a magnet of a 4d or 5d metal HSE06's gap was about 2 eV wider than the measured one, and in 44 magnetic insulators of 3d metals it missed by 0.7 eV on average."}, "notes": ["The least direct gap is taken within one spin.", "Coordinates of k are in the reciprocal axes of the conventional cell.", "The remaining notes are on the crystal's structure and ground state.", "Without a U, r²SCAN can turn an insulating oxide or halide with moments into a metal.", "r²SCAN can give a metal moments that are too large, or that the real one lacks, and can choose the wrong order."], "caution": "Some of these results are doubtful; see the notes after them.", "structure": {"cell": {"a": 5.37, "b": 5.474, "c": 9.335, "beta": 125}, "sites": [["Ca", "4e", 0.2607, 0.048, 0.7505], ["Ti", "2a", 0, 0, 0], ["Ru", "2d", 0.5, 0, 0.5], ["O", "4e", 0.1682, 0.0189, 0.2482], ["O", "4e", 0.2454, 0.7095, 0.0419], ["O", "4e", 0.3348, 0.206, 0.0416]], "relaxed_in": "r²SCAN", "starting_structure": "a calculated one from the Materials Project"}, "values": {"band_gap_eV": 0.78, "gap_type": "indirect", "valence_top_at": "zone-boundary point k = (0.5, 0, 0)", "conduction_bottom_at": "Γ", "least_direct_gap_eV": 1.37, "least_direct_gap_at": "zone-boundary point k = (0, 0, 0.5)"}, "ground_state": {"method": "r²SCAN", "program": "dft", "energy_above_hull_meV_per_atom": 5, "band_gap_eV": 0.0, "magnetic_order": "ferromagnetic"}, "notes_on_the_results": {"notes": ["Both edges belong to the minority spin.", "HSE06 can hold up moments and open a false gap in a compound of a 4d or 5d metal that is really a metal, as many ruthenates and molybdates are.", "The structure was relaxed as a metal's, since r²SCAN leaves it no gap.", "The remaining notes are on the crystal's structure and ground state.", "The gap depends on the magnetic order: on the k-points of the final runs in r²SCAN, an order with opposed spins at +18.8 meV per Ru has a gap of about 0.4 eV, where the given order has none.", "The ground state leaves out spin–orbit coupling, which is strong on Ru, and can change or remove the moments, and with them the order and any gap."]}, "run_times": {"this_property": ["HSE06 single point with band energies, 2 runs (20 atoms, 64 k-points, bands at 7 k-points, spin-polarised): 1.8 to 2.0 min each on 16 vCPUs (AMD EPYC).", "PBEsol+U single point, 2 runs (20 atoms, 12 k-points, spin-polarised): 7 to 18 s each on 4 vCPUs.", "PBEsol+U search for the lowest filling of the orbitals (20 atoms, 12 k-points, spin-polarised, light settings): 3.8 min on 4 vCPUs (AMD EPYC).", "Together these used 77 vCPU-minutes."]}}